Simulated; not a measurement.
{"formula": "La2NiRh", "space_group": "Fm-3m", "property": "orbital make-up of the electronic states", "method": {"name": "r²SCAN, with Löwdin's projections of the states", "program": "our DFT code", "known_error": "In our tests on 61 crystals, our DFT code and VASP agreed within 0.05 eV on a centre and 1 point on a share nine times in ten, but another choice of orbitals often changes a share by 10 to 60% of itself, and typically moves a centre by 0.1 eV, or by 0.3 for an early metal's d and 0.7 for a metal's p."}, "notes": ["Our DFT code projects the states on free atoms' orbitals, made orthogonal by Löwdin's method, and our own script averages over energy, so counts and shares are approximate.", "A shell's centre is the mean energy of the middle 80% of its filled states, over all its element's atoms, and its marks are the means around their 10% and 90% points. Its count includes its share of the bonds, so a formally empty shell has one too.", "Energies are from the Fermi level, and states are counted down to −12 eV, or −17 for La 5d. A shell may have gaps between its marks, so its centre is a mean and needn't be a level. Weight in a distant band can pull a mark far out, and the centre too.", "Densities of states are of both spins, and are converged to about 5%, except beside narrow peaks and in dips. Those at the Fermi level are averaged over about 0.1 eV, so beside a steep edge they take in its tail.", "The rest of the states lies in shells that aren't named, such as most elements' outer s, or in no orbital, as between the atoms. Most metals' empty p shells aren't projected on, so their neighbours' counts and shares take in part of that weight.", "The d shell of La is wide enough to take in part of the neighbours' states, so its weight in the filled states and at the Fermi level can be too high.", "The f shell of La is empty in the free atom, so its count is mixed in from other states, and its weight in the filled states and at the Fermi level depends much on the projection."], "structure": {"cell": {"a": 7.114}, "sites": [["La", "8c", 0.25, 0.25, 0.25], ["Ni", "4a", 0, 0, 0], ["Rh", "4b", 0.5, 0.5, 0.5]], "relaxed_in": "r²SCAN", "starting_structure": "a calculated one from the Alexandria database"}, "values": {"filled_shells": {"La 5d": {"electrons_per_atom": 2.2, "centre_eV": -2.39, "lower_mark_eV": -3.7, "upper_mark_eV": -0.7}, "La 4f": {"electrons_per_atom": 0.2, "centre_eV": -1.81, "lower_mark_eV": -2.9, "upper_mark_eV": -0.6}, "Ni 3d": {"electrons_per_atom": 8.9, "centre_eV": -1.57, "lower_mark_eV": -2.4, "upper_mark_eV": -0.9}, "Rh 4d": {"electrons_per_atom": 8.4, "centre_eV": -2.34, "lower_mark_eV": -3.1, "upper_mark_eV": -1.3}}, "states_at_the_fermi_level_per_eV_per_atom": 0.54, "mean_states_per_eV_per_atom_in_ranges_from_the_fermi_level": {"−1.5 to 0 eV": 1.01, "−0.3 to 0 eV": 0.46, "0 to 0.3 eV": 0.63, "0 to 1.5 eV": 0.95}, "shares_at_the_fermi_level_percent": {"La 5d": 46, "Ni 3d": 17, "Rh 4d": 11, "La 4f": 6, "the rest": 20}, "states_at_the_fermi_level_per_eV_per_atom_of_its_element": {"La 5d": 0.49, "La 4f": 0.061, "Ni 3d": 0.36, "Rh 4d": 0.25}}, "ground_state": {"method": "r²SCAN", "program": "our DFT code", "energy_above_hull_meV_per_atom": 104, "magnetic_order": "none"}, "notes_on_the_results": {"notes": ["Within 1.5 eV of the Fermi level the density of states, per eV and atom and averaged over about 0.1 eV, is highest (4.53) at the lower end of that range. Within 1.5 eV of the Fermi level it is lowest (0.28) at −0.50 eV.", "The remaining notes are on the crystal's structure and ground state.", "Another structure of this formula, one from Alexandria in space group P2_1/m, lies 96 meV per atom below the crystal."]}, "run_times": {"this_property": ["Our DFT code, r²SCAN single point with density of states (4 atoms, 9×9×9 k-mesh, 16×16×16 k-mesh for the density of states): 61 s on 4 vCPUs (Intel Xeon)."]}}